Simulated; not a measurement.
{"formula": "AuBi3", "space_group": "P2_1/m", "property": "plasma frequency and Fermi velocity", "method": {"name": "r²SCAN+rVV10", "program": "The DFT code and BoltzTraP2 26.3.1", "known_error": "In our tests on 28 metals, its plasma frequencies missed the measured ones by 13% in the median and were mostly too high, most of all in the magnets Fe and FeSn, at 1.7 and 2.6 times the measured."}, "notes": ["BoltzTraP2 interpolated the bands from 1783 irreducible k-points. The sums over the Fermi surface are at 300 K, without spin–orbit coupling. The plasma frequency is Drude's, unscreened. All electrons are taken to have one mean free path λ, which isn't calculated. Correlations that make electrons heavier are left out."], "caution": "The crystal's structure or ground state is in some doubt; see the notes after the results.", "values": {"plasma_frequency_eV": 5.27, "rms_fermi_velocity_1e5_m_per_s": 8.47, "resistivity_times_mean_free_path_1e-16_ohm_m2": 16.1, "lowest_plasma_frequency_eV": 4.13, "highest_plasma_frequency_eV": 6.41, "resistivity_times_mean_free_path_along_best_axis_1e-16_ohm_m2": 11.6, "resistivity_times_mean_free_path_along_worst_axis_1e-16_ohm_m2": 23.4}, "structure": {"cell": {"a": 6.677, "b": 4.031, "c": 8.711, "beta": 103.38}, "sites": [["Au", "2e", 0.2343, 0.25, 0.1826], ["Bi", "2e", 0.4165, 0.25, 0.7039], ["Bi", "2e", 0.7968, 0.25, 0.06], ["Bi", "2e", 0.8337, 0.25, 0.5876]], "relaxed_in": "r²SCAN+rVV10", "starting_structure": "a calculated one from the Alexandria database"}, "ground_state": {"method": "r²SCAN+rVV10", "program": "dft", "energy_above_hull_meV_per_atom": 71, "magnetic_order": "none"}, "notes_on_the_results": {"notes": ["The plasma frequency is 6.41 eV along b, 5.02 at 9° from c and 4.13 at 9° from the normal to the bc plane, with a root mean square of 5.27. On their own k-mesh, these sums have 0.42 states per eV and atom at the Fermi level.", "The resistivity times λ is 11.6 × 10⁻¹⁶ Ω m² along b, 17.5 at 12° from [10−1] and 23.4 at 21° from the normal to the bc plane, with a harmonic mean of 16.1.", "The remaining notes are on the crystal's structure and ground state.", "Learned potentials relaxed some other structures of this formula and put them higher, and DFT didn't calculate them, so one may still be lower."]}, "run_times": {"this_property": ["r²SCAN+rVV10 single point with band energies, 8 runs (8 atoms, 200 k-points): from 10 s (bands at 95 k-points) to 26 s (bands at 656 k-points) on 16 vCPUs (AMD EPYC), summing to 2.6 min.", "BoltzTraP2, band interpolation and Boltzmann transport, 4 runs (8 atoms): from 10 s (6 bands, 95 irreducible k-points) to 33 s (8 bands, 1,783 irreducible k-points) on 4 vCPUs (AMD EPYC), summing to 68 s.", "Together these used 47 vCPU-minutes."]}}